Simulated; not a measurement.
{"formula": "LaSeF", "space_group": "P6_3/mmc", "property": "relaxed structure and formation energy", "method": {"name": "r²SCAN+rVV10", "program": "dft"}, "notes": ["A learned potential took the relaxation's first steps, and DFT finished it. No distortion of lower symmetry was looked for, except any that an order of spins or orbitals brings, so the crystal may be unstable against one.", "The hull is built from a list of measured and predicted phases of these elements, in the same method. Most of those were relaxed by a learned potential and then loosely by DFT, which in a few left the potential's cell as it was.", "A label such as La1 counts that element's sites, in the structure's order.", "A crystal with this formula and space group has been made, but this one began from another, predicted structure, and needn't have the same arrangement of atoms.", "The formation energy is relative to double hcp La, trigonal Se and F₂ molecules.", "The gap in r²SCAN+rVV10 is typically 20 to 30% too narrow, by our tests."], "structure": {"cell": {"a": 4.324, "c": 18.565}, "sites": [["La", "2a", 0, 0, 0], ["La", "2c", "1/3", "2/3", 0.25], ["Se", "4f", "1/3", "2/3", 0.0878], ["F", "2b", 0, 0, 0.25], ["F", "2d", "1/3", "2/3", 0.75]], "relaxed_in": "r²SCAN+rVV10", "before_relaxation": {"source": "a guess, made by putting other elements into another crystal's structure, and relaxing or resizing it with learned potentials", "space_group": "P6_3/mmc", "cell": {"a": 4.337, "c": 18.633}, "sites": [["La", "2a", 0, 0, 0], ["La", "2c", "1/3", "2/3", 0.25], ["Se", "4f", "1/3", "2/3", 0.0877], ["F", "2b", 0, 0, 0.25], ["F", "2d", "1/3", "2/3", 0.75]]}}, "values": {"formation_energy_eV_per_atom": -3.245, "energy_above_hull_meV_per_atom": 135, "cohesive_energy_eV_per_atom": 5.85, "band_gap_eV": 2.69, "gap_is_direct": false, "least_direct_gap_eV": 2.98, "density_g_per_cm3": 5.23, "volume_Å3_per_atom": 25.05, "magnetic_order": "none", "dimensions_of_bonding": 3, "is_polar": false, "nearest_neighbours_Å": {"La–F": 2.5, "La–Se": 2.98}, "neighbours": {"La1": "6 Se at 2.98 Å [LaSe₆ octahedron]", "La2": "6 F at 2.50 Å and 2 Se at 3.01 Å [LaF₆Se₂ hexagonal bipyramid]", "Se": "4 La (3 at 2.98 and 1 at 3.01 Å)", "F1": "3 La at 2.50 Å", "F2": "3 La at 2.50 Å"}, "lowest_mixture_of_other_formulas": [{"formula": "La2SeF4", "space_group": "R-3m", "share_of_atoms": 0.583, "formation_energy_eV_per_atom": -4.071, "structure_is_by_analogy": true}, {"formula": "La2Se3", "space_group": "Pnma", "share_of_atoms": 0.417, "formation_energy_eV_per_atom": -2.356, "structure_is_by_analogy": true}], "energy_above_that_mixture_meV_per_atom": 112}, "measured": ["Measured on LaSeF (P4/nmm): band gap 2.3 eV (powder, diffuse reflectance).", "Measured on LaSeF (P4/nmm): band gap 2.2 eV."], "notes_on_the_results": {"notes": ["Through its 6 Se, La1 shares edges with 6 La, and corners with 6 La (La–Se–La 123°). Through its 2 Se and 6 F, La2 shares edges with 6 La, and corners with 6 La.", "The crystal lies 135 meV per atom above another structure of this formula, one from the Materials Project in space group P6_3/mmc too but with its atoms arranged differently. That structure has a formation energy of −3.380 eV per atom and 21.0 Å³ per atom, and is listed with 6 atoms in its primitive cell. On its own mesh of k-points, that structure's gap is 2.1 eV in r²SCAN+rVV10.", "The relaxed crystal is itself among the listed phases.", "No moments survive from a start with parallel spins.", "The band gap is indirect, from Γ to M. The least direct gap lies at M."], "on_the_method": {"known_error": "On compounds with a large volume per atom in our tests, it missed measured formation enthalpies by 0.06 eV per atom and volumes by 1.7% on average. Its competing phases and elements may have used any of our builds. Put on one zero, their energies agreed within 0.13 meV per atom in nine of ten, but about one magnetic run in fifty ended in another state."}}, "run_times": {"relaxation_and_ground_state": ["The learned potential PET-MAD, first guess at the structure, which DFT may not use (12 atoms): 12 s on 4 vCPUs (Intel Xeon).", "r²SCAN+rVV10 single point, 2 runs (12 atoms): 9 s (162 k-points) and 18 s (54 k-points, spin-polarised) on 4 vCPUs.", "r²SCAN+rVV10 relaxation (12 atoms, 54 k-points, 5 steps): 11 s on 4 vCPUs (AMD EPYC).", "r²SCAN+rVV10 single point with band energies (12 atoms, 54 k-points, bands at 47 k-points): 8 s on 16 vCPUs (AMD EPYC).", "r²SCAN+rVV10 single point with band energies (12 atoms, 54 k-points, bands at 8 k-points): 6 s on 4 vCPUs (AMD EPYC).", "Together these used 5.9 vCPU-minutes."]}}